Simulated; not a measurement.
{"what": "the Al 2p XPS line, atom by atom", "series": ["the Al 2p line in this stack, by the atom's bonds and depth, with typical atoms of the commonest and the most unlike bondings"], "stack": "amorphous Al₂O₃ on ZnO(11-20)", "model": "The clean cell has 253 atoms and is 11.2 × 10.4 Å in the plane. It repeats 13 Å of ZnO and 12 Å of amorphous Al₂O₃, with no vacuum. The periodic stack has 13 Å of ZnO(11-20), at its own lattice, and 12 Å of amorphous Al₂O₃, with two abrupt interfaces and no hydrogen. The glass was melted and quenched between the crystal's faces, with springs to keep the crystal whole, on the learned potential NEP89, and then annealed on the learned potential PET-MAD, while a restraint kept the layers from polarising along the normal. This one was chosen from 8 that r²SCAN relaxed, by their energies, gaps, built-in fields and odd coordinations. r²SCAN aged it by keeping whichever of 210 local disturbances lowered it without ordering the glass further, and relaxed its atoms and its period. One that lowered it by 0.3 eV, at rough settings, wasn't kept. It is one model of many possible local structures. The disorder of so small a cell leaves a built-in field of about 0.7 V/nm in the film, in HSE06, which shifts its levels with depth.", "method": "XPS binding energies by ΔSCF in VASP 6.6.1, with plane waves to 420 eV and PAW potentials, in the screened hybrid HSE06, the meta-GGA r²SCAN and the GGA PBEsol, each self-consistent. A binding energy is the total energy with one core electron taken from one atom, less the ground state's, with the atoms held. The valence electrons relax about the hole. The hole is spherical and has no spin, and the other core electrons are frozen, so there are no multiplets, spin–orbit splittings, satellites or widths. The structures were relaxed beforehand in our DFT code's HSE06. The runs have the one k-point (¼, ¼, ¼). The electron leaves the cell, and the hole's periodic images are removed by this study's own solution of Komsa and Pasquarello's model, with the layers' calculated optical permittivities. That leaves a lone hole at its nearest interface, with the thick layer on each side going on for ever, and with any layer of under 8.5 Å between them as it is. No layer has free carriers. The PAW files are Al_GW, O and Zn. VASP's warning from BRMIX comes once, as a charged cell's run starts from neutral atoms' densities, and is harmless there. Where mixing didn't settle, a run went on by direct minimisation, and any error from FEXCP is that first try's.", "known_errors": "Against measurements, this study's HSE06 values (r²SCAN's at metals) were off on average by 0.32 eV (28.4%) in 55 shifts of atoms at interfaces or defects (with the right sign in 50 of the 51 of 0.3 eV or more), 0.33 eV (12.1%) in 16 shifts between layers (with the right sign in 16 of the 16 of 0.3 eV or more) and 0.42 eV (42% of a typical shift of 1 eV) in 38 lines counted from another element's or from a metal's Fermi level. Our marks are 25% with nine right signs in ten for each of the first two groups, and 0.5 eV for the third. By those, the first misses. Without GeO₂'s values, whose miss led us to change Ge's PAW file, the first group was 0.29 eV (26.6%) off, and the first misses. 49 more measured values have no calculated one. A measured peak's assignment to a bonding is itself often inferred, and some were measured on another shell, as Ga's and Ge's 3d. As a test of the frozen core, HSE06's shifts between gas molecules were set against all-electron ΔSCF in PySCF: Al 2p was, on average over 2 shifts, 0.15 eV (12%) off. In r²SCAN, a cell of twice the area moved six shifts in three clean stacks by up to 0.04 eV (4% of a shift of 1 eV), and a 4 × 4 mesh of k-points by up to 0.01. A shift between two layers includes this model's interface dipole. Its error can only be judged from the band offsets, which have the functional's own error too. In our DFT code's HSE06 its barrier for holes from ZnO into amorphous Al₂O₃, as a mean over its interfaces, is 0.93 eV (85%) under the median of 2 laboratories' measurements.", "conventions": "A shift is positive where the binding energy is higher, and counts from a layer's mean line in the clean stack: Al 2p from that of the amorphous Al₂O₃. A mean line is that of the layer's regular inner atoms, with their mean initial state and the mean screening of up to three of them. A shift's initial-state part is that of the core's Kohn–Sham level in the ground state, and its final-state part is the rest, which comes from how the hole is screened. Each binding energy is calculated as a difference from the same line in a gas, and put on an absolute scale by the measured Al 2p at 79.33 eV in Al(C₅H₇O₂)₃ (as given in Schaaf, Lawrence Berkeley Laboratory preprint LBL-4176, 1975, on an old scale that is probably about 0.2 eV low). A shift uses no measured value. The valence edge of ZnO is its bulk's, at the layer's middle in the clean stack, in each functional's own bands, and a crystal's includes spin–orbit coupling. Its distance from this cell's last filled level is our DFT code's, with r²SCAN's for PBEsol. A measurement from the Fermi level is higher by that level's height over the edge. An IAO charge is an atom's charge in our DFT code's intrinsic atomic orbitals, in HSE06, without the hole. Atoms keep their numbers in the clean stack. A depth counts from the plane that divides two layers, which an interface's own atoms can lie on either side of. Interface 1 is ZnO(11-20) under amorphous Al₂O₃. Interface 2 is ZnO(11-20) over amorphous Al₂O₃.", "mean_lines": [{"line": "Al 2p", "layer": "amorphous Al₂O₃", "inner_atoms": 25, "of_which_a_hole_counts_in_the_mean": 3, "shift_eV": "the zero", "Al 2p binding energy from the valence edge of ZnO, eV": {"HSE06": 72.23, "r²SCAN": 73.14, "PBEsol": 73.34}, "standard_deviation_of_their_initial_state_shifts_in_PBEsol_eV": 0.32, "slope_of_the_layer's_initial_state_shifts_along_z_in_PBEsol_eV_per_nm": 0.39, "part of the line that is screening by the other layers, in the continuum model, eV": -0.06}], "atoms_with_a_hole": [{"atom": "Al135", "place": "1.0 Å into the amorphous Al₂O₃ from interface 1", "bonds_angstrom": {"O188": 1.796, "O195": 1.819, "O227": 1.849, "O114": 1.86, "O184": 2.027}, "iao_charge": 1.22, "Al 2p shift, eV": {"HSE06": -0.27, "r²SCAN": -0.29, "PBEsol": -0.3}, "parts_of_PBEsol's_shift_eV": {"initial_state": -0.12, "final_state": -0.18}}, {"atom": "Al175", "place": "2.6 Å into the amorphous Al₂O₃ from interface 1", "bonds_angstrom": {"O244": 1.824, "O184": 1.865, "O218": 1.883, "O207": 1.895, "O180": 1.937, "O240": 2.245}, "iao_charge": 1.26, "Al 2p shift, eV": {"HSE06": -0.21, "r²SCAN": -0.19, "PBEsol": -0.23}, "parts_of_PBEsol's_shift_eV": {"initial_state": -0.08, "final_state": -0.15}}, {"atom": "Al165", "place": "5.3 Å into the amorphous Al₂O₃ from interface 1", "bonds_angstrom": {"O248": 1.808, "O118": 1.841, "O198": 1.881, "O244": 1.903, "O237": 1.944}, "iao_charge": 1.31, "Al 2p shift, eV": {"HSE06": 0.02, "r²SCAN": 0.02, "PBEsol": 0.0}, "parts_of_PBEsol's_shift_eV": {"initial_state": 0.02, "final_state": -0.02}}, {"atom": "Al146", "place": "5.6 Å into the amorphous Al₂O₃ from interface 2", "bonds_angstrom": {"O181": 1.77, "O237": 1.79, "O191": 1.791, "O253": 1.806}, "iao_charge": 1.35, "Al 2p shift, eV": {"HSE06": 0.36, "r²SCAN": 0.35, "PBEsol": 0.34}, "parts_of_PBEsol's_shift_eV": {"initial_state": 0.31, "final_state": 0.03}}, {"atom": "Al171", "place": "4.7 Å into the amorphous Al₂O₃ from interface 2", "bonds_angstrom": {"O117": 1.797, "O234": 1.834, "O210": 1.838, "O118": 1.841, "O211": 1.856}, "iao_charge": 1.32, "Al 2p shift, eV": {"HSE06": -0.38, "r²SCAN": -0.36, "PBEsol": -0.35}, "parts_of_PBEsol's_shift_eV": {"initial_state": -0.33, "final_state": -0.02}}, {"atom": "Al161", "place": "0.8 Å into the amorphous Al₂O₃ from interface 2", "bonds_angstrom": {"O228": 1.847, "O225": 1.849, "O213": 1.861, "O124": 1.876, "O182": 1.92}, "iao_charge": 1.23, "Al 2p shift, eV": {"HSE06": 0.17, "r²SCAN": 0.13, "PBEsol": 0.11}, "parts_of_PBEsol's_shift_eV": {"initial_state": 0.3, "final_state": -0.19}}, {"atom": "Al169", "place": "0.8 Å into the amorphous Al₂O₃ from interface 2", "bonds_angstrom": {"O225": 1.77, "O247": 1.771, "O192": 1.784, "O193": 1.791}, "iao_charge": 1.22, "Al 2p shift, eV": {"HSE06": -0.08, "r²SCAN": -0.13, "PBEsol": -0.11}, "parts_of_PBEsol's_shift_eV": {"initial_state": -0.01, "final_state": -0.1}}], "agreement_of_the_functionals_on_those_shifts": {"margin": 0.1, "all methods": {"on_each_atom's_sign": {"agree": 5, "disagree": 0, "too_close_to_tell": 2}, "on_each_pair's_order": {"agree": 17, "disagree": 0, "too_close_to_tell": 4}}, "r²SCAN against HSE06": {"on_each_atom's_sign": {"agree": 5, "disagree": 0, "too_close_to_tell": 2}, "on_each_pair's_order": {"agree": 17, "disagree": 0, "too_close_to_tell": 4}, "mean_difference": -0.0114, "mean_absolute_difference_as_percent_of_the_mean_size": 10.7, "mean_absolute_difference_in_changes_between_atoms_as_percent_of_their_mean_size": 10.5}, "PBEsol against HSE06": {"on_each_atom's_sign": {"agree": 5, "disagree": 0, "too_close_to_tell": 2}, "on_each_pair's_order": {"agree": 18, "disagree": 0, "too_close_to_tell": 3}, "mean_difference": -0.0214, "mean_absolute_difference_as_percent_of_the_mean_size": 14.1, "mean_absolute_difference_in_changes_between_atoms_as_percent_of_their_mean_size": 9.0}}, "PBEsol's initial-state shifts of all the Al atoms, with no hole": [{"layer": "amorphous Al₂O₃", "bonded_to": "four O", "atoms": 26, "mean_eV": -0.02, "range_eV": [-0.85, 0.6]}, {"layer": "amorphous Al₂O₃", "bonded_to": "five O", "atoms": 21, "mean_eV": 0.02, "range_eV": [-0.58, 0.7]}, {"layer": "amorphous Al₂O₃", "bonded_to": "six O", "atoms": 3, "mean_eV": 0.0, "range_eV": [-0.08, 0.17]}], "median minutes for one hole on 32 CPUs, with each functional starting from the last one's orbitals": {"PBEsol": 4.3, "r²SCAN": 3.2, "HSE06": 31.3}, "run_times": ["single points of the ground state in VASP, in PBEsol, then r²SCAN, then HSE06 (253 atoms): 2,833 s on 32 vCPUs (AMD EPYC).", "single points with a core hole in VASP, in PBEsol, then r²SCAN, then HSE06, 7 runs (253 atoms): 1,819 to 3,463 s each on 32 vCPUs (AMD EPYC, Intel Xeon)."]}